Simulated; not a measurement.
{"formula": "Na4Au2SbAs", "space_group": "Amm2", "property": "Bader charges", "method": {"name": "r²SCAN, with Bader's analysis of the density", "program": "our DFT code", "known_error": "In our tests on over 100 crystals, our DFT code's and VASP's mean charges of an element differed by 0.01 e in the median, and by about 0.3 e at most, in perchlorates, where our DFT code's match a calculation with all the electrons."}, "notes": ["A Bader charge is not an oxidation state: in a salt it's usually smaller, and in an alloy it also counts how the atoms share the space.", "Our own script averages the atoms' charges, and gives any maximum of the density on a bond between two like atoms of a non-metal or metalloid to those atoms.", "The values leave out spin–orbit coupling.", "The remaining notes are on the crystal's structure and ground state.", "With spin–orbit coupling a gap in r²SCAN is usually too narrow, so it needn't be nearer the real one than the gap without."], "caution": "The crystal's structure or ground state is in some doubt; see the notes after the results.", "values": {"mean_charges_e": {"Na": 0.82, "Au": -0.65, "Sb": -0.98, "As": -1.0}, "mean_basin_volumes_Å3": {"Na": 10.4, "Au": 32.9, "Sb": 46.3, "As": 38.9}}, "structure": {"cell": {"a": 5.787, "b": 9.046, "c": 7.357}, "sites": [["Na", "4d", 0, 0.1744, 0], ["Na", "4e", 0.5, 0.184, 0.3133], ["Au", "4c", 0.2514, 0, 0.677], ["Sb", "2a", 0, 0, 0.3714], ["As", "2b", 0.5, 0, 0.9565]], "relaxed_in": "r²SCAN", "starting_structure": "a calculated one from the Open Quantum Materials Database"}, "ground_state": {"method": "r²SCAN", "program": "our DFT code", "energy_above_hull_meV_per_atom": 5, "magnetic_order": "none"}, "notes_on_the_results": {"notes": ["The remaining notes are on the crystal's structure and ground state.", "Without spin–orbit coupling, a narrow gap in r²SCAN of a compound of Sb, Te, Hg or Tl can be too wide as well as too narrow."]}, "run_times": {"this_property": ["Our DFT code, r²SCAN single point with Bader charges (8 atoms, 200 k-points): 42 s on 4 vCPUs (Intel Xeon)."]}}